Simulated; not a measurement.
{"title": "SiH₂Cl₂(g) → SiH₂Cl* + Cl*, at whichever two nearby dimer atoms give the lowest path (bare Si and bare Si) on Ge(001)-2×1, with its top layer of Si", "sort": "dissociative adsorption", "process": "epitaxy on Ge from the vapour, or its doping, pretreatment or contamination", "equation": "SiH₂Cl₂(g) → SiH₂Cl* + Cl*", "surface": "Ge(001)-2×1, with its top layer of Si: rows of dimers, eight to a cell. It is clean. The site is whichever two nearby dimer atoms give the lowest path (Si and Si), which are bare. In the equation, * marks a group on the surface.", "molecules": ["dichlorosilane"], "series": [{"series": "dissociative adsorption, as the top layers change (reaction: SiH₂Cl₂(g) → SiH₂Cl* + Cl*; crystal: Ge; face: (001)-2×1; cover of the other sites: none; site: whichever two nearby dimer atoms give the lowest path)", "what_changes": "the top layers", "here": "with its top layer of Si, at whichever two nearby dimer atoms give the lowest path (bare Si and bare Si)"}, {"series": "dissociative adsorption, as the reaction changes (crystal: Ge; face: (001)-2×1; cover of the other sites: none; top layers: with its top layer of Si; at whichever two nearby dimer atoms give the lowest path (bare Si and bare Si))", "what_changes": "the reaction", "here": "SiH₂Cl₂(g) → SiH₂Cl* + Cl*"}], "method": {"slab": "The slab has 7 atomic layers, and was built at the bulk's r²SCAN+rVV10 lattice constants. Its lowest two layers are held, as is the underside's ending of H. The top's reconstruction and cover were chosen, and weren't tested against others. For this record DFT relaxed all but the 64 held atoms of the slab's 144 (Ge₉₆Si₁₆H₃₂), in a periodic cell of 16.00 by 16.00 Å at 90° (2.56 nm²) that is 27.5 Å high.", "dft": "Plane-wave PAW DFT in our DFT code, with a cutoff of 510 eV (around which the plane waves fade out), the single k-point (0.25, 0.25), Gaussian smearing of 0.02 eV and a dipole correction. Each gas is one molecule in a box, at the same cutoff. Structures were converged on r²SCAN+rVV10's own forces, to 0.03 eV/Å unless a doubt says otherwise, by our optimiser, in which a learned potential only chooses the next point. Each energy is then a single point with a search for lower electronic states, magnetic ones included. The values in HSE06-D3(BJ), rev-vdW-DF2 and RPBE are such single points on r²SCAN+rVV10's structures, and not those methods' own minima or saddles. RPBE has no dispersion term, so can put a state that dispersion binds, as it does a large adsorbed molecule, far too high.", "search": "Paths were searched with the potential PET-MAD (PET-MAD-S 1.6, learned from r²SCAN without spin), with D3(BJ) added. From 10 choices of reacting atoms it relaxed 112 poses with the bonds half made, tried to climb from 18 of them to saddles, and drove the bonds from 10 other starts, and found 6 paths, repeats included. The choices were of these sorts: the two halves go to the two atoms of one dimer; the two halves go to neighbouring atoms of two dimers in one row; the two halves go to facing atoms of two dimer rows; the two halves go to opposite ends of two neighbouring dimers. 5 of the lowest paths were then tried in DFT. The record gives one that runs downhill from the gas if there is one, and otherwise the lowest, preferring those without side reactions. Each saddle has a negative curvature in DFT, and was followed down on both sides. A lower path, or another reaction altogether, may exist. Any barrier between the gas and the path's start wasn't searched for in DFT.", "zero_point_terms": "They are harmonic, from the vibrations of 11 atoms at and around the reacting bonds, with all the others held. Each is for r²SCAN+rVV10's own states, and needn't suit a method whose value is between others.", "warnings": "The optimiser's points go through the program's interface for dynamics, which can warn of a trajectory's energy whenever the search jumps to an unrelated structure. A real change of electronic state at a given structure shows against its single point, and is then listed as a doubt."}, "known_errors": ["This sort of step missed our check against measurements. Against 3 measured activation energies of hydrides' and HCl's sticking on Si(001) and Ge(001), with zero-point terms added and the lowest of our mechanisms for each, r²SCAN+rVV10 was off by 0.33 eV on average (98% of their mean size), and too low in each. On the same structures the error was 0.26 eV (77%) in HSE06-D3(BJ), 0.21 eV (62%) in rev-vdW-DF2, 0.19 eV (57%) in RPBE. An apparent activation energy of sticking is only a rough measure of the saddle's energy from the gas.", "In 94 random steps of this kind, a second search with two to four times the tries found a path more than 0.1 eV lower, or one with no barrier, in 6, where barriers averaged 1.0 eV. Six slower ones hadn't ended, and neither search can find a mechanism that wasn't among its routes.", "On our structures, mostly of non-metals, VASP's single points repeated 133 of r²SCAN+rVV10's barriers to 0.008 eV on average (1% of their mean size), and 159 reaction energies to 0.012 eV (1%). A finer k-mesh moved such values by under 0.01 eV on average (under 1%), and by 0.17 eV at most.", "Energies are electronic ones, extrapolated to no smearing, with no zero-point, thermal or entropy terms and no spin–orbit coupling. They hold for this slab and coverage, and the slab's size wasn't varied for this case."], "reacting_bonds": {"site_and_mechanism": "the two halves go to the two atoms of one dimer", "bonds_to_form": ["Si145–Si11", "Cl146–Si12"], "bonds_to_break": ["Si145–Cl146"]}, "outcome": "One saddle was found on the path.", "values": [{"quantity": "barrier", "definition": "The energy of the saddle less that of the path's start.", "eV": {"r²SCAN+rVV10": 0.04, "HSE06-D3(BJ)": 0.03, "rev-vdW-DF2": 0.07, "RPBE": 0.04}, "agreement": "The slab's 3 methods with dispersion span 0.04 eV.", "zero_point_term_to_add_eV": {"r²SCAN+rVV10": -0.01}}, {"quantity": "saddle's energy from the gas", "definition": "The energy of the saddle less that of the reactants apart. It's negative where the saddle lies below the gas's level.", "eV": {"r²SCAN+rVV10": -0.38, "HSE06-D3(BJ)": -0.52, "rev-vdW-DF2": -0.28, "RPBE": 0.2}, "agreement": "The slab's 3 methods with dispersion agree on the sign, and span 0.24 eV, or 63% of r²SCAN+rVV10's value. RPBE, without dispersion, has the opposite sign to r²SCAN+rVV10.", "zero_point_term_to_add_eV": {"r²SCAN+rVV10": 0.01}}, {"quantity": "reverse barrier", "definition": "The energy of the saddle less that of the path's end.", "eV": {"r²SCAN+rVV10": 1.95, "HSE06-D3(BJ)": 1.94, "rev-vdW-DF2": 1.78, "RPBE": 1.72}, "agreement": "The slab's 3 methods with dispersion span 0.17 eV, or 9% of r²SCAN+rVV10's value.", "zero_point_term_to_add_eV": {"r²SCAN+rVV10": -0.02}}, {"quantity": "largest rise", "definition": "Each method's own largest rise from one state to a later one, between the reactants and the products, among the states that it calculated. In r²SCAN+rVV10 it's from the path's start to the saddle.", "eV": {"r²SCAN+rVV10": 0.04, "HSE06-D3(BJ)": 0.03, "rev-vdW-DF2": 0.07, "RPBE": 0.2}, "agreement": "The slab's 3 methods with dispersion span 0.04 eV.", "zero_point_term_to_add_eV": {"r²SCAN+rVV10": -0.01}}, {"quantity": "adsorption energy", "definition": "The energy of the path's start less that of the reactants apart. It's negative where the gas binds, before it reacts. Only places near the reacting sites were searched.", "eV": {"r²SCAN+rVV10": -0.42, "HSE06-D3(BJ)": -0.55, "rev-vdW-DF2": -0.36, "RPBE": 0.16}, "agreement": "The slab's 3 methods with dispersion agree on the sign, and span 0.19 eV, or 45% of r²SCAN+rVV10's value. RPBE, without dispersion, has the opposite sign to r²SCAN+rVV10.", "zero_point_term_to_add_eV": {"r²SCAN+rVV10": 0.01}}, {"quantity": "reaction energy", "definition": "The energy of the path's end less that of the reactants apart. It's negative where the step releases energy. The product is the minimum in which this path ends, and may not be the lowest.", "eV": {"r²SCAN+rVV10": -2.33, "HSE06-D3(BJ)": -2.45, "rev-vdW-DF2": -2.07, "RPBE": -1.52}, "agreement": "The slab's 3 methods with dispersion agree on the sign, and span 0.38 eV, or 16% of r²SCAN+rVV10's value. RPBE, without dispersion, has the same sign as r²SCAN+rVV10.", "zero_point_term_to_add_eV": {"r²SCAN+rVV10": 0.02}}, {"quantity": "reaction energy to the lowest product found", "definition": "The same equation's energy, to the lowest product of a separate search over sites and conformers, which a learned potential proposed and DFT relaxed. No path to that product was calculated. This case's series take this value. Its route or site, before it relaxed: the two halves go to the two atoms of one dimer. In it Si11 is bonded to Si145, Si12, Ge23 and Ge27; Si12 is bonded to Cl146, Si11, Ge28 and Ge24; Si145 is bonded to H149, H148, Cl147 and Si11; Cl146 is bonded to Si12.", "eV": {"r²SCAN+rVV10": -2.4, "HSE06-D3(BJ)": -2.54, "rev-vdW-DF2": -2.13, "RPBE": -1.51}, "agreement": "The slab's 3 methods with dispersion agree on the sign, and span 0.41 eV, or 17% of r²SCAN+rVV10's value. RPBE, without dispersion, has the same sign as r²SCAN+rVV10."}], "rate_constants": {"about": "log₁₀ of rates in s⁻¹ over one saddle at one site, by harmonic transition-state theory. Each takes its method's energies, and r²SCAN+rVV10's quantum vibrations of the atoms that the zero-point terms cover, with those under 50 cm⁻¹ raised to that. The spread is that of the methods with dispersion. It isn't the whole error, since tunnelling, other paths, anharmonic motion and the other atoms' entropy are left out. None is given where a barrier is too low for the theory, or from a molecule that the method binds by under 3kT. They haven't been checked against measurements, and aren't rates of growth or etching.", "tables": [{"of": "From the gas over the saddle. It's for a free site and an ideal gas at 1 Torr, and holds while adsorbed molecules mostly desorb again. None is given where they would mostly fill the site.", "rates": [{"celsius": 300, "log10_per_second": {"r²SCAN+rVV10": 3.6, "HSE06-D3(BJ)": null, "rev-vdW-DF2": 2.8, "RPBE": -1.5}}, {"celsius": 400, "log10_per_second": {"r²SCAN+rVV10": 3.2, "HSE06-D3(BJ)": 4.3, "rev-vdW-DF2": 2.5, "RPBE": -1.1}, "spread_in_decades": 1.8}, {"celsius": 500, "log10_per_second": {"r²SCAN+rVV10": 3.0, "HSE06-D3(BJ)": 3.9, "rev-vdW-DF2": 2.4, "RPBE": -0.8}, "spread_in_decades": 1.5}]}, {"of": "From the path's start over the saddle. The molecule can desorb instead, so this doesn't rank gases by how readily they react.", "rates": [{"celsius": 300, "log10_per_second": {"r²SCAN+rVV10": 11.6, "HSE06-D3(BJ)": null, "rev-vdW-DF2": 11.4, "RPBE": null}}, {"celsius": 400, "log10_per_second": {"r²SCAN+rVV10": 11.7, "HSE06-D3(BJ)": null, "rev-vdW-DF2": 11.5, "RPBE": null}}, {"celsius": 500, "log10_per_second": {"r²SCAN+rVV10": 11.7, "HSE06-D3(BJ)": null, "rev-vdW-DF2": 11.5, "RPBE": null}}]}, {"of": "Backwards from the path's end over the saddle.", "rates": [{"celsius": 300, "log10_per_second": {"r²SCAN+rVV10": -4.7, "HSE06-D3(BJ)": -4.6, "rev-vdW-DF2": -3.3, "RPBE": -2.7}, "spread_in_decades": 1.4}, {"celsius": 400, "log10_per_second": {"r²SCAN+rVV10": -2.2, "HSE06-D3(BJ)": -2.1, "rev-vdW-DF2": -0.9, "RPBE": -0.5}, "spread_in_decades": 1.3}, {"celsius": 500, "log10_per_second": {"r²SCAN+rVV10": -0.3, "HSE06-D3(BJ)": -0.2, "rev-vdW-DF2": 0.8, "RPBE": 1.2}, "spread_in_decades": 1.1}]}]}, "states": {"about": "All of these are r²SCAN+rVV10's, unless a key names another method. An atom's number is its place in the cell, and a bonded neighbour is any atom within about 1.3 times the sum of the covalent radii, which at a saddle can be a mere contact. Energies count from the surface before the step, with any arriving gas far away. An imaginary wavenumber is from DFT's curvature along a direction that the optimiser's model gave, so its size is a lower limit. Stiff vibrations are the harmonic ones above 1300 cm⁻¹, of the atoms around the reacting bonds alone. Bader's charges are left out where their basins were doubtful, and on a slab with covalent bonds between like atoms, where their signs can mislead. Löwdin's are on another scale, and are too positive by the electrons that their orbitals miss, as their mean shows. A slab's gap and edges are those of the whole thin slab at its k-points, surface states and underside included, so they aren't the material's own. Those points omit Γ, so they can overstate even the slab's gap, and serve only to compare states. Where a molecule has no bound empty level, its LUMO is a state of its box. The dipole is the whole cell's, and is positive where its positive end is on top.", "in_order": [{"state": "the surface before the step", "is": "a minimum", "bonded_neighbours_Å": {"Si11": "Si12 2.34, Ge27 2.45, Ge23 2.45", "Si12": "Si11 2.34, Ge24 2.40, Ge28 2.40"}, "loewdin_charges_e": {"Si11": -0.07, "Si12": 0.25, "mean of all atoms": 0.03}, "gap_eV": {"r²SCAN+rVV10": 0.48, "HSE06-D3(BJ)": 0.82}, "band_edges_from_the_vacuum_eV": {"r²SCAN+rVV10": {"highest_filled": -5.23, "lowest_empty": -4.75}, "HSE06-D3(BJ)": {"highest_filled": -5.36, "lowest_empty": -4.54}}, "dipole_e_Å": -0.45}, {"state": "the arriving gas", "is": "a molecule of SiH₂Cl₂", "lengths_Å": {"Si145–Cl146": 2.04}, "stiff_vibrations_per_cm": [2268, 2280], "bonded_neighbours_Å": {"Si145": "H148 1.47, H149 1.47, Cl146 2.04, Cl147 2.04", "Cl146": "Si145 2.04"}, "loewdin_charges_e": {"Si145": 0.97, "Cl146": -0.24, "mean of all atoms": 0.07}, "homo_lumo_gap_eV": {"r²SCAN+rVV10": 7.38, "HSE06-D3(BJ)": 8.03}}, {"state": "the path's start", "is": "a minimum", "energy_eV": -0.42, "lengths_Å": {"Si145–Si11": 3.46, "Cl146–Si12": 2.51, "Si145–Cl146": 2.12}, "stiff_vibrations_per_cm": [2285, 2325], "bonded_neighbours_Å": {"Si11": "Si12 2.40, Ge23 2.46, Ge27 2.46", "Si12": "Si11 2.40, Ge28 2.42, Ge24 2.42, Cl146 2.51", "Si145": "H149 1.47, H148 1.47, Cl147 2.03, Cl146 2.12", "Cl146": "Si145 2.12, Si12 2.51"}, "loewdin_charges_e": {"Si11": -0.15, "Si12": 0.28, "Si145": 0.93, "Cl146": -0.1, "mean of all atoms": 0.03}, "gap_eV": {"r²SCAN+rVV10": 0.5, "HSE06-D3(BJ)": 0.85}, "dipole_e_Å": -0.11}, {"state": "the saddle", "is": "a saddle", "energy_eV": -0.38, "lengths_Å": {"Si145–Si11": 2.98, "Cl146–Si12": 2.37, "Si145–Cl146": 2.18}, "angles_deg": {"Cl146–Si145–Si11": 81, "Si145–Cl146–Si12": 104}, "imaginary_wavenumber_per_cm": 53, "stiff_vibrations_per_cm": [2262, 2314], "bonded_neighbours_Å": {"Si11": "Si12 2.39, Ge27 2.44, Ge23 2.44", "Si12": "Cl146 2.37, Si11 2.39, Ge28 2.42, Ge24 2.42", "Si145": "H149 1.47, H148 1.47, Cl147 2.08, Cl146 2.18", "Cl146": "Si145 2.18, Si12 2.37"}, "loewdin_charges_e": {"Si11": -0.12, "Si12": 0.3, "Si145": 0.86, "Cl146": -0.06, "mean of all atoms": 0.03}, "gap_eV": {"r²SCAN+rVV10": 0.51, "HSE06-D3(BJ)": 0.86}, "dipole_e_Å": -0.38}, {"state": "the path's end", "is": "a minimum", "energy_eV": -2.33, "lengths_Å": {"Si145–Si11": 2.33, "Cl146–Si12": 2.08, "Si145–Cl146": 3.95}, "stiff_vibrations_per_cm": [2199, 2227], "bonded_neighbours_Å": {"Si11": "Si145 2.33, Si12 2.41, Ge23 2.42, Ge27 2.42", "Si12": "Cl146 2.08, Si11 2.41, Ge24 2.43, Ge28 2.43", "Si145": "H148 1.48, H149 1.49, Cl147 2.07, Si11 2.33", "Cl146": "Si12 2.08"}, "loewdin_charges_e": {"Si11": 0.05, "Si12": 0.41, "Si145": 0.65, "Cl146": -0.22, "mean of all atoms": 0.03}, "gap_eV": {"r²SCAN+rVV10": 0.51, "HSE06-D3(BJ)": 0.86}, "dipole_e_Å": -0.52}]}, "structures": {"about": "Positions in Å of the reacting groups and the atoms that hold them, with the vacuum along +z. The slab is periodic in its plane, so two bonded atoms may be printed a cell apart. The minima and saddles are r²SCAN+rVV10's.", "the path's start": "Si11 8.70 7.99 15.61; Si12 11.03 8.00 15.00; Ge23 8.13 6.11 14.13; Ge24 11.86 5.91 14.11; Ge27 8.13 9.88 14.14; Ge28 11.86 10.09 14.10; Si145 10.42 8.94 18.45; Cl146 11.98 8.05 17.32; Cl147 11.38 9.74 20.06; H148 9.86 10.02 17.63; H149 9.53 7.87 18.89", "the saddle": "Si11 8.75 8.00 15.53; Si12 11.08 8.00 15.02; Ge23 8.13 6.09 14.13; Ge24 11.87 5.91 14.11; Ge27 8.13 9.90 14.12; Ge28 11.87 10.10 14.10; Si145 9.73 8.19 18.33; Cl146 11.65 8.01 17.32; Cl147 10.52 8.35 20.24; H148 9.13 9.51 18.09; H149 9.01 6.91 18.36", "the path's end": "Si11 8.84 7.99 15.26; Si12 11.25 7.99 15.26; Ge23 8.13 6.02 14.05; Ge24 11.86 5.94 14.12; Ge27 8.12 9.97 14.08; Ge28 11.86 10.05 14.12; Si145 7.93 7.85 17.41; Cl146 11.88 8.00 17.24; Cl147 8.32 5.96 18.13; H148 8.49 8.84 18.35; H149 6.45 8.01 17.34"}, "run_times": ["relaxations with the learned potential PET-MAD and D3(BJ) (144 atoms): 96 s on 8 vCPUs (AMD EPYC).", "r²SCAN+rVV10 relaxation in our DFT code, with the learned potential PET-MAD choosing the steps, 11 runs (144 to 149 atoms): 170 to 1,020 s each on 16 vCPUs (AMD EPYC, Intel Xeon, Intel Xeon 6975P-C).", "r²SCAN+rVV10 single point in our DFT code, with a search for lower electronic states, 14 runs (144 to 149 atoms): 471 to 1,209 s each on 16 vCPUs (AMD EPYC, Intel Xeon, Intel Xeon 6975P-C).", "search for the step's paths with the learned potential PET-MAD and D3(BJ) (149 atoms): 4,291 s on 16 vCPUs (AMD EPYC).", "r²SCAN+rVV10 relaxation of a molecule in our DFT code, with the learned potential PET-MAD choosing the steps (5 atoms): 17 s on 8 vCPUs (AMD EPYC).", "r²SCAN+rVV10 single point of a molecule in our DFT code, with a search for lower electronic states (5 atoms): 21 s on 8 vCPUs (AMD EPYC).", "r²SCAN+rVV10 search for saddles and their ends in our DFT code, with the learned potential PET-MAD choosing the steps (149 atoms): 5,571 s on 16 vCPUs (Intel Xeon).", "rev-vdW-DF2 single point of a molecule in our DFT code, with a search for lower electronic states (5 atoms): 11 s on 8 vCPUs (AMD EPYC).", "RPBE single point of a molecule in our DFT code, with a search for lower electronic states (5 atoms): 7 s on 8 vCPUs (AMD EPYC).", "HSE06-D3(BJ) single point of a molecule in our DFT code, with a search for lower electronic states (5 atoms): 16 s on 8 vCPUs (AMD EPYC).", "rev-vdW-DF2 single point in our DFT code, with a search for lower electronic states, 2 runs (144 to 149 atoms): 136 to 309 s each on 16 vCPUs (AMD EPYC, Intel Xeon).", "RPBE single point in our DFT code, with a search for lower electronic states, 2 runs (144 to 149 atoms): 188 to 228 s each on 16 vCPUs (AMD EPYC, Intel Xeon).", "HSE06-D3(BJ) single point in our DFT code, with a search for lower electronic states (144 atoms): 37 s on one H200.", "rev-vdW-DF2 single points on 3 structures in our DFT code, with a search for lower electronic states (149 atoms): 443 s on 16 vCPUs (AMD EPYC).", "RPBE single points on 3 structures in our DFT code, with a search for lower electronic states (149 atoms): 413 s on 16 vCPUs (AMD EPYC).", "HSE06-D3(BJ) single points on 3 structures in our DFT code, with a search for lower electronic states (149 atoms): 107 s on one H200.", "r²SCAN+rVV10 force constants by finite differences in our DFT code, 4 runs (144 to 149 atoms): 899 to 2,413 s each on 16 vCPUs (AMD EPYC).", "r²SCAN+rVV10 force constants by finite differences in our DFT code (5 atoms): 58 s on 8 vCPUs (AMD EPYC).", "search for the lowest product with the learned potential PET-MAD and D3(BJ) (149 atoms): 480 s on 16 vCPUs (AMD EPYC).", "a run of our DFT code that needed more memory (149 atoms): 943 s on 16 vCPUs (Intel Xeon).", "HSE06-D3(BJ) single point in our DFT code, with a search for lower electronic states (149 atoms): 2,955 s on 32 vCPUs (Intel Xeon)."]}